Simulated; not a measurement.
{"material": "amorphous Lu₀.₉Al₀.₁O₁.₅ on GaP", "family": "amorphous insulators on silicon, germanium and other cubic channels", "design": {"channel": "GaP", "host": "Lu", "guest": "Al", "share": 0.1, "nitrogen": 0}, "what": "one periodic stack of amorphous Lu₀.₉Al₀.₁O₁.₅ and GaP(001), with two interfaces", "formula": "Al5Ga48Lu43O84P40", "method": "A stack is periodic, with two abrupt interfaces on GaP(001), and has no native oxide, interlayer, hydrogen or fixed charge. Both of the channel's faces end in Ga. The insulator has just enough extra anions to take the electrons of the faces' cut bonds. The insulator was melted and quenched between the faces by the learned potential PET-MAD, with every mass set to 25 u, under restraints that keep the channel whole, its back bonds free of anions, the anions apart and the film unpolarised. Then r²SCAN relaxed it for up to about eight steps at one k-point, with the channel's inner planes held, and lined up the two sides by the potentials at their atoms. The insulator's edges are medians over 6 cells of the glass alone, which PET-MAD quenched and r²SCAN relaxed. They are from PBE0 with 1/ε∞ of exact exchange, in one snapshot of PET-MAD's zero-point and 300 K vibrations. The channel's edges are HSE06's at r²SCAN's lattice, with the valence edge raised as spin–orbit coupling raises r²SCAN's. The code is our DFT code, but for the channel's lattice and spin–orbit shift and the glass's ε∞, which are VASP's.", "check_against_measurements": {"summary": "This method failed its check, against internal photoemission from one group on 12 channels and photoemission from seven groups on silicon. Between channels, a change in the insulator's conduction edge over the channel's valence edge was 0.68 eV off (root mean square), where 0.5 was allowed and predicting no change gives 0.70. A change of insulator was 0.69 eV off for electrons, against 0.64, and 0.87 for holes, against 0.92. Without silica, both were about twice as far off as predicting no change. Against internal photoemission, the conduction edges of insulators other than silica lay 0.5 eV too low on silicon, on average, and 0.5 eV too high on germanium. Barriers for holes were 0.7 eV too high on average, and Al₂O₃'s and HfO₂'s on silicon 0.9 to 2.3 eV too high. Nine of the alloy channels weren't compared, SiGe among them. The channel's gap, which the barrier for electrons subtracts, is unchecked, as are the density, the permittivity and the bonds.", "properties": {}}, "caveats": ["The potential feels no long-range field, and it sets where the ions near the interface end up, and so the interface's dipole. Melting eight pairs again in r²SCAN moved their mean barriers by up to 0.7 eV, and the standard errors leave that out.", "A stack has a gap if r²SCAN gives it over 0.3 eV at its one k-point. The others are averaged in, and the mean is unsound if they are the majority.", "By our own rule, a cell is partly crystallised if its cations' strongest Bragg peak is over half a perfect crystal's. Glassy ones have 0.15 to 0.4 of it, and some lie between.", "The hybrid's gaps of these glasses can miss those of real films by about 2 eV either way. Silica's is 9.9 eV against a measured 8.9 (Afanas'ev and Stesmans, 2000)."], "this_stack": {"electron_barrier_ev": 1.148, "hole_barrier_ev": 2.338, "r2scan_gap_at_one_k_point_ev": 2.301}, "mean_of_all_stacks": {"electron_barrier_ev": 1.493, "hole_barrier_ev": 1.993, "percent_with_a_gap": 100.0}, "partly_crystallised": false, "strongest_bragg_peak_of_the_cations": 0.256, "mean_atom_of_the_channel_faces": {"bonds_to_insulator_anions": 2.0, "bonds_to_insulator_cations": 0.0, "bonds_along_the_face": 0.0, "share_with_under_four_bonds": 0.0}, "largest_force_left_ev_angstrom": 0.049, "quench_ps": 14.1, "structure_from_learned_potential": {"lattice_angstrom": [[10.9, 0.0, 0.0], [0.0, 10.9, 0.0], [0.0, 0.0, 30.67]], "sites_fractional": [["Ga", 0.0195, 0.9702, 0.4451], ["Ga", 0.2557, 0.2786, 0.4489], ["Ga", 0.9686, 0.4746, 0.4364], ["Ga", 0.208, 0.6842, 0.4387], ["Ga", 0.5389, 0.0526, 0.4486], ["Ga", 0.7692, 0.2557, 0.4399], ["Ga", 0.4965, 0.4698, 0.4445], ["Ga", 0.7682, 0.7804, 0.4451], ["P", 0.1224, 0.3697, 0.3979], ["P", 0.3742, 0.1337, 0.4059], ["P", 0.1336, 0.8539, 0.3975], ["P", 0.3797, 0.6107, 0.4007], ["P", 0.628, 0.3675, 0.3976], ["P", 0.8918, 0.1138, 0.4024], ["P", 0.6263, 0.891, 0.4032], ["P", 0.8596, 0.6275, 0.3996], ["Ga", 0.0002, 0.2436, 0.355], ["Ga", 0.2549, 0.9998, 0.3574], ["Ga", 0.9937, 0.7439, 0.3545], ["Ga", 0.249, 0.4961, 0.3543], ["Ga", 0.496, 0.2475, 0.3552], ["Ga", 0.7558, 0.0024, 0.3562], ["Ga", 0.5004, 0.7531, 0.3578], ["Ga", 0.7443, 0.5003, 0.3543], ["P", 0.125, 0.125, 0.311], ["P", 0.375, 0.375, 0.311], ["P", 0.125, 0.625, 0.311], ["P", 0.375, 0.875, 0.311], ["P", 0.625, 0.125, 0.311], ["P", 0.875, 0.375, 0.311], ["P", 0.625, 0.625, 0.311], ["P", 0.875, 0.875, 0.311], ["Ga", 0.0, 0.0, 0.2665], ["Ga", 0.25, 0.25, 0.2665], ["Ga", 0.0, 0.5, 0.2665], ["Ga", 0.25, 0.75, 0.2665], ["Ga", 0.5, 0.0, 0.2665], ["Ga", 0.75, 0.25, 0.2665], ["Ga", 0.5, 0.5, 0.2665], ["Ga", 0.75, 0.75, 0.2665], ["P", 0.125, 0.375, 0.2221], ["P", 0.375, 0.125, 0.2221], ["P", 0.125, 0.875, 0.2221], ["P", 0.375, 0.625, 0.2221], ["P", 0.625, 0.375, 0.2221], ["P", 0.875, 0.125, 0.2221], ["P", 0.625, 0.875, 0.2221], ["P", 0.875, 0.625, 0.2221], ["Ga", 0.0, 0.25, 0.1777], ["Ga", 0.25, 0.0, 0.1777], ["Ga", 0.0, 0.75, 0.1777], ["Ga", 0.25, 0.5, 0.1777], ["Ga", 0.5, 0.25, 0.1777], ["Ga", 0.75, 0.0, 0.1777], ["Ga", 0.5, 0.75, 0.1777], ["Ga", 0.75, 0.5, 0.1777], ["P", 0.125, 0.125, 0.1333], ["P", 0.375, 0.375, 0.1333], ["P", 0.125, 0.625, 0.1333], ["P", 0.375, 0.875, 0.1333], ["P", 0.625, 0.125, 0.1333], ["P", 0.875, 0.375, 0.1333], ["P", 0.625, 0.625, 0.1333], ["P", 0.875, 0.875, 0.1333], ["Ga", 0.9982, 0.0033, 0.0883], ["Ga", 0.2482, 0.2533, 0.0876], ["Ga", 0.9985, 0.5019, 0.0894], ["Ga", 0.2451, 0.7561, 0.0893], ["Ga", 0.5031, 0.9973, 0.0871], ["Ga", 0.7468, 0.2554, 0.0897], ["Ga", 0.4971, 0.5034, 0.0885], ["Ga", 0.7505, 0.7504, 0.087], ["P", 0.1282, 0.3912, 0.0431], ["P", 0.3661, 0.119, 0.0446], ["P", 0.1133, 0.8729, 0.042], ["P", 0.3819, 0.6428, 0.0462], ["P", 0.6153, 0.3723, 0.0428], ["P", 0.887, 0.1477, 0.0466], ["P", 0.6454, 0.8873, 0.0404], ["P", 0.8699, 0.6141, 0.0419], ["Ga", 0.9949, 0.2815, 0.9968], ["Ga", 0.2579, 0.9779, 0.9988], ["Ga", 0.9946, 0.7395, 0.9971], ["Ga", 0.2415, 0.5395, 0.0032], ["Ga", 0.5086, 0.2214, 0.0013], ["Ga", 0.7597, 0.0482, 0.9989], ["Ga", 0.5037, 0.7726, 0.0003], ["Ga", 0.7616, 0.4664, 0.9982], ["O", 0.2036, 0.5597, 0.808], ["O", 0.711, 0.3369, 0.7956], ["Al", 0.1586, 0.63, 0.9146], ["O", 0.834, 0.2058, 0.884], ["Lu", 0.3018, 0.8964, 0.5117], ["Lu", 0.5706, 0.6872, 0.7316], ["Lu", 0.3955, 0.8841, 0.9132], ["O", 0.2094, 0.9864, 0.9414], ["O", 0.9042, 0.3911, 0.7247], ["O", 0.5964, 0.3565, 0.6973], ["Lu", 0.5096, 0.5297, 0.9284], ["Lu", 0.0509, 0.4759, 0.8422], ["O", 0.9398, 0.9597, 0.8587], ["Lu", 0.2659, 0.3254, 0.9238], ["Lu", 0.9878, 0.9373, 0.701], ["O", 0.1789, 0.8925, 0.7187], ["Lu", 0.6058, 0.8918, 0.545], ["Lu", 0.5554, 0.1522, 0.9041], ["O", 0.6243, 0.8439, 0.7822], ["Lu", 0.3046, 0.7065, 0.8291], ["O", 0.3896, 0.7144, 0.7604], ["Lu", 0.1185, 0.8522, 0.6115], ["Lu", 0.0254, 0.2392, 0.7484], ["O", 0.3986, 0.3356, 0.7709], ["Lu", 0.2756, 0.1899, 0.8246], ["Lu", 0.0954, 0.5817, 0.531], ["O", 0.0784, 0.0249, 0.6431], ["O", 0.2252, 0.2113, 0.5933], ["O", 0.9413, 0.1548, 0.6921], ["Lu", 0.7028, 0.5807, 0.5429], ["Lu", 0.471, 0.7463, 0.6225], ["O", 0.6363, 0.3308, 0.8829], ["O", 0.6522, 0.0973, 0.8281], ["O", 0.1023, 0.2329, 0.9541], ["O", 0.2733, 0.7322, 0.6347], ["O", 0.6501, 0.1706, 0.4746], ["O", 0.2458, 0.969, 0.5714], ["Lu", 0.4186, 0.2698, 0.7026], ["Al", 0.7909, 0.3492, 0.9089], ["O", 0.7837, 0.7468, 0.864], ["O", 0.4702, 0.2024, 0.5616], ["O", 0.9681, 0.2253, 0.5889], ["Lu", 0.6084, 0.7103, 0.8369], ["O", 0.1252, 0.3311, 0.7979], ["Lu", 0.4936, 0.9834, 0.8162], ["O", 0.0598, 0.7459, 0.5576], ["O", 0.5978, 0.8038, 0.6742], ["O", 0.8133, 0.9334, 0.6618], ["O", 0.6375, 0.1401, 0.9731], ["O", 0.0323, 0.6658, 0.8791], ["O", 0.7374, 0.7573, 0.5834], ["O", 0.3978, 0.0653, 0.8696], ["O", 0.7084, 0.5094, 0.9417], ["O", 0.9777, 0.9671, 0.569], ["O", 0.9007, 0.8699, 0.4696], ["Lu", 0.9684, 0.55, 0.6857], ["Lu", 0.7541, 0.2466, 0.705], ["Lu", 0.8918, 0.4096, 0.5927], ["O", 0.8745, 0.4522, 0.8754], ["Lu", 0.8565, 0.622, 0.9088], ["O", 0.7141, 0.7539, 0.5018], ["Lu", 0.6156, 0.0051, 0.6677], ["O", 0.9902, 0.7512, 0.6625], ["Al", 0.7601, 0.2214, 0.8324], ["O", 0.063, 0.4398, 0.6339], ["O", 0.7716, 0.6331, 0.7152], ["O", 0.6752, 0.0838, 0.7287], ["O", 0.8624, 0.354, 0.9662], ["O", 0.5257, 0.714, 0.9444], ["O", 0.7371, 0.0344, 0.5583], ["Lu", 0.7912, 0.913, 0.9074], ["O", 0.1912, 0.2452, 0.5037], ["O", 0.1747, 0.5598, 0.7035], ["Lu", 0.2603, 0.5135, 0.6386], ["O", 0.3942, 0.3715, 0.64], ["O", 0.4369, 0.2525, 0.9485], ["O", 0.1696, 0.8374, 0.8083], ["O", 0.2757, 0.7273, 0.8986], ["O", 0.4372, 0.7815, 0.5503], ["Al", 0.2075, 0.9541, 0.7707], ["O", 0.9058, 0.5428, 0.5434], ["Lu", 0.3218, 0.3203, 0.5468], ["O", 0.9438, 0.5939, 0.796], ["Lu", 0.7924, 0.5057, 0.7698], ["O", 0.8837, 0.1558, 0.7976], ["O", 0.4489, 0.6033, 0.6752], ["O", 0.8892, 0.7732, 0.9513], ["Lu", 0.7836, 0.7394, 0.6531], ["O", 0.0985, 0.0723, 0.779], ["O", 0.1593, 0.4734, 0.8995], ["Lu", 0.4078, 0.6059, 0.5289], ["O", 0.87, 0.3675, 0.4672], ["O", 0.121, 0.6373, 0.9716], ["O", 0.3716, 0.3882, 0.4761], ["O", 0.4923, 0.5657, 0.8622], ["O", 0.6151, 0.5723, 0.7878], ["O", 0.8062, 0.528, 0.6382], ["Lu", 0.7581, 0.9864, 0.7785], ["O", 0.262, 0.708, 0.4957], ["Lu", 0.8894, 0.824, 0.5384], ["Lu", 0.5815, 0.4475, 0.6365], ["Lu", 0.2397, 0.4423, 0.7584], ["O", 0.6996, 0.3844, 0.5719], ["O", 0.4376, 0.1007, 0.6718], ["O", 0.1138, 0.1468, 0.8625], ["Lu", 0.0469, 0.0723, 0.9226], ["O", 0.875, 0.0243, 0.9548], ["O", 0.3967, 0.893, 0.9832], ["O", 0.5309, 0.5812, 0.5857], ["O", 0.6048, 0.9568, 0.9058], ["Lu", 0.6538, 0.2063, 0.5459], ["O", 0.7117, 0.1758, 0.6403], ["O", 0.3418, 0.0405, 0.7796], ["Lu", 0.2714, 0.7271, 0.7076], ["O", 0.5193, 0.9432, 0.6062], ["O", 0.1345, 0.997, 0.4885], ["O", 0.339, 0.4814, 0.9588], ["Lu", 0.1028, 0.1088, 0.5475], ["O", 0.4788, 0.9764, 0.4976], ["O", 0.5629, 0.5427, 0.4935], ["O", 0.2603, 0.5055, 0.5636], ["O", 0.9142, 0.8828, 0.7636], ["O", 0.3698, 0.3181, 0.8629], ["O", 0.0848, 0.5807, 0.4626], ["Al", 0.0038, 0.0808, 0.8275], ["Lu", 0.5283, 0.4018, 0.8244], ["Lu", 0.3799, 0.083, 0.6068], ["O", 0.1934, 0.2858, 0.7074], ["Lu", 0.0984, 0.2265, 0.6475], ["O", 0.4549, 0.8212, 0.8481], ["Lu", 0.8664, 0.0694, 0.615], ["Lu", 0.9812, 0.7758, 0.8203]]}, "structure_after_r2scan": {"lattice_angstrom": [[10.9, 0.0, 0.0], [0.0, 10.9, 0.0], [0.0, 0.0, 30.67]], "sites_fractional": [["Ga", 0.0174, 0.9663, 0.446], ["Ga", 0.2513, 0.2777, 0.45], ["Ga", 0.9649, 0.4744, 0.4359], ["Ga", 0.2066, 0.6819, 0.4375], ["Ga", 0.5346, 0.0507, 0.4481], ["Ga", 0.7662, 0.2563, 0.4395], ["Ga", 0.4919, 0.4672, 0.4446], ["Ga", 0.766, 0.7794, 0.4447], ["P", 0.1202, 0.369, 0.3982], ["P", 0.371, 0.1343, 0.406], ["P", 0.1323, 0.8535, 0.3974], ["P", 0.3785, 0.6091, 0.4001], ["P", 0.6259, 0.368, 0.3973], ["P", 0.8906, 0.1123, 0.4034], ["P", 0.6246, 0.8909, 0.403], ["P", 0.858, 0.6277, 0.399], ["Ga", 0.9988, 0.2419, 0.3552], ["Ga", 0.2535, 0.9991, 0.3574], ["Ga", 0.9932, 0.7435, 0.3543], ["Ga", 0.2476, 0.4947, 0.3542], ["Ga", 0.4946, 0.2464, 0.3552], ["Ga", 0.7548, 0.0019, 0.3562], ["Ga", 0.4999, 0.7524, 0.3577], ["Ga", 0.7436, 0.4997, 0.354], ["P", 0.125, 0.125, 0.311], ["P", 0.375, 0.375, 0.311], ["P", 0.125, 0.625, 0.311], ["P", 0.375, 0.875, 0.311], ["P", 0.625, 0.125, 0.311], ["P", 0.875, 0.375, 0.311], ["P", 0.625, 0.625, 0.311], ["P", 0.875, 0.875, 0.311], ["Ga", 0.0, 0.0, 0.2665], ["Ga", 0.25, 0.25, 0.2665], ["Ga", 0.0, 0.5, 0.2665], ["Ga", 0.25, 0.75, 0.2665], ["Ga", 0.5, 0.0, 0.2665], ["Ga", 0.75, 0.25, 0.2665], ["Ga", 0.5, 0.5, 0.2665], ["Ga", 0.75, 0.75, 0.2665], ["P", 0.125, 0.375, 0.2221], ["P", 0.375, 0.125, 0.2221], ["P", 0.125, 0.875, 0.2221], ["P", 0.375, 0.625, 0.2221], ["P", 0.625, 0.375, 0.2221], ["P", 0.875, 0.125, 0.2221], ["P", 0.625, 0.875, 0.2221], ["P", 0.875, 0.625, 0.2221], ["Ga", 0.0, 0.25, 0.1777], ["Ga", 0.25, 0.0, 0.1777], ["Ga", 0.0, 0.75, 0.1777], ["Ga", 0.25, 0.5, 0.1777], ["Ga", 0.5, 0.25, 0.1777], ["Ga", 0.75, 0.0, 0.1777], ["Ga", 0.5, 0.75, 0.1777], ["Ga", 0.75, 0.5, 0.1777], ["P", 0.125, 0.125, 0.1333], ["P", 0.375, 0.375, 0.1333], ["P", 0.125, 0.625, 0.1333], ["P", 0.375, 0.875, 0.1333], ["P", 0.625, 0.125, 0.1333], ["P", 0.875, 0.375, 0.1333], ["P", 0.625, 0.625, 0.1333], ["P", 0.875, 0.875, 0.1333], ["Ga", 0.9987, 0.002, 0.0887], ["Ga", 0.2473, 0.254, 0.0882], ["Ga", 0.998, 0.5023, 0.0895], ["Ga", 0.2452, 0.7553, 0.0892], ["Ga", 0.503, 0.9972, 0.0875], ["Ga", 0.7464, 0.2549, 0.0899], ["Ga", 0.4975, 0.503, 0.0886], ["Ga", 0.7521, 0.7486, 0.0869], ["P", 0.1275, 0.3908, 0.044], ["P", 0.3648, 0.1194, 0.046], ["P", 0.1128, 0.8716, 0.0422], ["P", 0.381, 0.641, 0.0462], ["P", 0.6149, 0.3705, 0.0433], ["P", 0.8853, 0.1447, 0.0474], ["P", 0.6473, 0.8881, 0.0415], ["P", 0.8701, 0.6111, 0.0417], ["Ga", 0.9949, 0.2763, 0.999], ["Ga", 0.2606, 0.9772, 0.0003], ["Ga", 0.9949, 0.7368, 0.997], ["Ga", 0.2394, 0.5371, 0.003], ["Ga", 0.5058, 0.2209, 0.0023], ["Ga", 0.7563, 0.049, 0.9987], ["Ga", 0.5031, 0.7762, 0.0025], ["Ga", 0.7606, 0.4619, 0.9978], ["O", 0.2054, 0.559, 0.8082], ["O", 0.7027, 0.339, 0.7975], ["Al", 0.157, 0.6265, 0.914], ["O", 0.8797, 0.2016, 0.8745], ["Lu", 0.2989, 0.8894, 0.5116], ["Lu", 0.5635, 0.6898, 0.7303], ["Lu", 0.3961, 0.8775, 0.9144], ["O", 0.2134, 0.9724, 0.9426], ["O", 0.8979, 0.3876, 0.7248], ["O", 0.5877, 0.3466, 0.6988], ["Lu", 0.505, 0.537, 0.9318], ["Lu", 0.0459, 0.4803, 0.8419], ["O", 0.9414, 0.9645, 0.8611], ["Lu", 0.2597, 0.3175, 0.9231], ["Lu", 0.9755, 0.9381, 0.6988], ["O", 0.1639, 0.9058, 0.7207], ["Lu", 0.6052, 0.888, 0.5435], ["Lu", 0.5435, 0.1477, 0.9047], ["O", 0.6217, 0.8423, 0.7813], ["Lu", 0.2979, 0.7132, 0.8266], ["O", 0.3798, 0.7224, 0.757], ["Lu", 0.1164, 0.8481, 0.6113], ["Lu", 0.0186, 0.2339, 0.7502], ["O", 0.3901, 0.3334, 0.7719], ["Lu", 0.2739, 0.1852, 0.8261], ["Lu", 0.1014, 0.5776, 0.5293], ["O", 0.0732, 0.0215, 0.6405], ["O", 0.221, 0.2064, 0.5939], ["O", 0.9393, 0.1478, 0.6936], ["Lu", 0.6989, 0.5757, 0.5424], ["Lu", 0.4675, 0.7437, 0.622], ["O", 0.6698, 0.2933, 0.8832], ["O", 0.6505, 0.0898, 0.8293], ["O", 0.1051, 0.2209, 0.9588], ["O", 0.2716, 0.7306, 0.6388], ["O", 0.6445, 0.1704, 0.473], ["O", 0.2442, 0.9646, 0.5718], ["Lu", 0.4081, 0.2598, 0.7038], ["Al", 0.8195, 0.325, 0.9075], ["O", 0.7818, 0.7483, 0.8646], ["O", 0.4656, 0.205, 0.5623], ["O", 0.963, 0.2202, 0.5885], ["Lu", 0.61, 0.7063, 0.8355], ["O", 0.1149, 0.3342, 0.7989], ["Lu", 0.4891, 0.9781, 0.8144], ["O", 0.075, 0.7423, 0.5562], ["O", 0.5958, 0.8033, 0.6733], ["O", 0.8074, 0.9307, 0.6591], ["O", 0.6345, 0.1417, 0.9743], ["O", 0.0296, 0.6662, 0.8797], ["O", 0.7352, 0.7536, 0.5824], ["O", 0.3926, 0.0551, 0.8688], ["O", 0.6997, 0.5246, 0.9466], ["O", 0.9697, 0.9541, 0.5671], ["O", 0.9008, 0.863, 0.4698], ["Lu", 0.9614, 0.5427, 0.6841], ["Lu", 0.7499, 0.2415, 0.7033], ["Lu", 0.8919, 0.4085, 0.5893], ["O", 0.8787, 0.4504, 0.8796], ["Lu", 0.8493, 0.6213, 0.9105], ["O", 0.7115, 0.7495, 0.5009], ["Lu", 0.6108, 0.0024, 0.6668], ["O", 0.9883, 0.7486, 0.6627], ["Al", 0.7517, 0.2209, 0.8334], ["O", 0.0609, 0.4343, 0.6336], ["O", 0.7656, 0.6284, 0.7132], ["O", 0.6696, 0.0806, 0.7281], ["O", 0.8619, 0.3454, 0.9657], ["O", 0.5154, 0.7201, 0.946], ["O", 0.7262, 0.0382, 0.5564], ["Lu", 0.7883, 0.9133, 0.9078], ["O", 0.1841, 0.2416, 0.5044], ["O", 0.1664, 0.5579, 0.704], ["Lu", 0.2517, 0.5111, 0.6394], ["O", 0.383, 0.3691, 0.6437], ["O", 0.4279, 0.2451, 0.9503], ["O", 0.1605, 0.8364, 0.8077], ["O", 0.2776, 0.7189, 0.8973], ["O", 0.434, 0.7776, 0.5504], ["Al", 0.1908, 0.9627, 0.7734], ["O", 0.908, 0.5548, 0.5427], ["Lu", 0.3149, 0.3176, 0.5474], ["O", 0.9313, 0.5964, 0.7977], ["Lu", 0.7856, 0.5044, 0.7681], ["O", 0.8723, 0.1569, 0.7952], ["O", 0.4641, 0.5951, 0.6735], ["O", 0.8892, 0.7745, 0.9519], ["Lu", 0.7794, 0.736, 0.6516], ["O", 0.0943, 0.0834, 0.7896], ["O", 0.1567, 0.4694, 0.8994], ["Lu", 0.4074, 0.6004, 0.5286], ["O", 0.865, 0.3698, 0.4672], ["O", 0.1211, 0.6359, 0.9714], ["O", 0.3662, 0.3881, 0.4776], ["O", 0.5137, 0.5549, 0.865], ["O", 0.6039, 0.5698, 0.785], ["O", 0.8087, 0.525, 0.636], ["Lu", 0.7566, 0.9882, 0.778], ["O", 0.2628, 0.7007, 0.4945], ["Lu", 0.8943, 0.801, 0.5371], ["Lu", 0.5667, 0.4509, 0.6412], ["Lu", 0.2312, 0.4388, 0.7581], ["O", 0.707, 0.3819, 0.5668], ["O", 0.4306, 0.0936, 0.6717], ["O", 0.1229, 0.1575, 0.8697], ["Lu", 0.053, 0.0604, 0.9252], ["O", 0.8706, 0.0304, 0.9541], ["O", 0.4033, 0.9011, 0.9855], ["O", 0.5299, 0.5766, 0.5854], ["O", 0.6016, 0.9571, 0.9092], ["Lu", 0.6467, 0.2091, 0.5429], ["O", 0.707, 0.1701, 0.6401], ["O", 0.3333, 0.0388, 0.7797], ["Lu", 0.246, 0.7358, 0.7097], ["O", 0.5174, 0.94, 0.6054], ["O", 0.1323, 0.9912, 0.4893], ["O", 0.3344, 0.4742, 0.9593], ["Lu", 0.0993, 0.0999, 0.5485], ["O", 0.4747, 0.9727, 0.4969], ["O", 0.5615, 0.5369, 0.4934], ["O", 0.2605, 0.5036, 0.5653], ["O", 0.9117, 0.8838, 0.7628], ["O", 0.3843, 0.3067, 0.8646], ["O", 0.0818, 0.5814, 0.4614], ["Al", 0.9874, 0.1112, 0.8373], ["Lu", 0.5237, 0.3997, 0.8223], ["Lu", 0.3782, 0.0797, 0.6059], ["O", 0.1879, 0.2788, 0.7084], ["Lu", 0.0923, 0.2205, 0.6478], ["O", 0.4563, 0.8147, 0.8478], ["Lu", 0.8552, 0.0638, 0.6102], ["Lu", 0.9715, 0.7823, 0.8218]]}, "definitions": "The barrier for holes is the channel's valence edge less the insulator's, and that for electrons is the insulator's conduction edge less the channel's. By our own rule, the glass's valence edge passes over one filled level for every 20 anions, which in oxides usually puts it 0.2 to 0.7 eV under the highest, and with nitrogen can put it further. Its conduction edge passes over up to as many empty levels that are spread over fewer than ten atoms.", "run_times": ["r²SCAN and HSE06 on the channel's crystal in our DFT code (8 atoms): 15 s on 16 vCPUs (AMD EPYC).", "melt, quench and vibrations of the glass with PET-MAD, 6 runs (100 atoms): 1,459 to 2,030 s each on 4 vCPUs (AMD EPYC, Intel Xeon).", "r²SCAN relaxation of the glass in our DFT code, 6 runs (100 atoms): 178 to 624 s each on 16 vCPUs (AMD EPYC, Intel Xeon).", "levels of the glass in our DFT code, once with HSE06 and twice with dielectric-dependent PBE0, 6 runs (100 atoms): 453 to 827 s each on 16 vCPUs (AMD EPYC, Intel Xeon).", "melt and quench of the insulator on the channel with PET-MAD, 10 runs (220 atoms): 677 to 1,339 s each on 16 vCPUs (AMD EPYC, Intel Xeon).", "r²SCAN relaxation of the stack in our DFT code, 10 runs (220 atoms): 313 to 655 s each on 16 vCPUs (AMD EPYC, Intel Xeon)."]}